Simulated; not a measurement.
{"formula": "TlMgPuCl6", "space_group": "P-31c", "property": "magnetic ground state among collinear orders", "method": {"name": "r²SCAN+U (U = 1 eV on Pu)", "program": "dft", "known_error": "Our tests don't give its error for the magnetic order of a compound of Np or Pu, and it can choose the wrong order, or give one to a crystal that really has none."}, "notes": ["The moments are spins alone, and a site's is that within a sphere whose radius is about 0.4 of its atom's shortest bond.", "The values with spin–orbit coupling rest on a further run, with no atom moved and the spins started along c. All the others leave it out. A small change in an actinide's spin doesn't show that the coupling matters little.", "The moments on plutonium are the spins alone, without the orbital moment, which opposes the spin and is usually as large or larger. The real moments on plutonium, and their order, may be quite different, or they may vanish. With five 5f electrons plutonium's real moment is about 1 μB at most, and with six it is zero, so a larger spin here doesn't mean a larger real moment.", "With spin–orbit coupling a gap in r²SCAN+U is usually too narrow, so it needn't be nearer the real one than the gap without."], "caution": "Some of these results are doubtful; see the notes after them.", "values": {"magnetic_order": "ferromagnetic", "kind_of_order_is_decided_in_this_method": false, "net_moment_μB_per_formula_unit": 5.0, "magnetisation_T": 0.21, "site_moments_μB": {"Pu": 4.72}, "with_spin_orbit": {"sizes_of_spin_moments_μB": {"Pu": 4.56}, "net_spin_moment_μB_per_formula_unit": 4.86}, "without_it_on_the_same_k_points": {"sizes_of_spin_moments_μB": {"Pu": 4.72}, "net_spin_moment_μB_per_formula_unit": 5.0}, "list_of_orders": [{"order": "parallel spins", "energy_meV_per_magnetic_atom": 0}, {"order": "spins opposed in none of the Pu–Pu pairs at 6.89 Å and half at 7.90 Å", "energy_meV_per_magnetic_atom": 0.0}, {"order": "spins opposed in none of the Pu–Pu pairs at 6.89 Å and all at 7.90 Å", "energy_meV_per_magnetic_atom": 0.0}, {"order": "spins opposed in 2/3 of the Pu–Pu pairs at 6.89 Å and half at 7.90 Å", "energy_meV_per_magnetic_atom": 0.1}]}, "structure": {"cell": {"a": 6.893, "c": 13.678}, "sites": [["Tl", "2b", 0, 0, 0], ["Mg", "2c", "1/3", "2/3", 0.25], ["Pu", "2d", "2/3", "1/3", 0.25], ["Cl", "12i", 0.024, 0.3819, 0.1431]], "relaxed_in": "r²SCAN+U (U = 1 eV on Pu)", "starting_structure": "a calculated one from the Alexandria database"}, "ground_state": {"method": "r²SCAN+U", "program": "dft", "energy_above_hull_meV_per_atom": 36}, "notes_on_the_results": {"notes": ["By their coarse meshes of k-points, the list's energies can be several meV off.", "The lowest orders that were compared lie within 1 meV per magnetic atom of each other, so in this method the crystal would order only below about 10 K, if at all, unless other pairs of spins couple more strongly.", "The magnetic order is undecided, since the lowest states are too close to rank with confidence. One of them has opposed spins and no net moment, and the values are for another.", "This is the lowest state found from nine collinear starts. The list's distances and energies, per Pu, are from rougher runs with fewer k-points, on the structure relaxed from parallel spins. The list leaves out further states, from +0.1 up.", "An order of the f orbitals shifts atoms by up to 0.02 Å, which is averaged out in the structure that is given.", "The electrons with a U may settle in several states, and this is the lowest that a search found in this cell. The orbitals with a U have less symmetry than the starting structure, and the atoms were free to follow. A run that starts from free atoms' orbitals, with high parallel spins, ends instead in a metal. That lies 55 meV per atom above the lowest state that a search of the orbitals finds, with both on a starting guess that a learned potential had relaxed and DFT hadn't."]}}